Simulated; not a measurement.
{"formula": "Tl6RuF12", "space_group": "P-1", "property": "Bader charges", "method": {"name": "r²SCAN, with Bader's analysis of the density", "program": "our DFT code", "known_error": "In our tests on over 100 crystals, our DFT code's and VASP's mean charges of an element differed by 0.01 e in the median, and by about 0.3 e at most, in perchlorates, where our DFT code's match a calculation with all the electrons."}, "notes": ["Sites are numbered by element in the order of the structure's list, and are given only where an element's atoms differ by 0.05 e or more.", "A Bader charge is not an oxidation state: in a salt it's usually smaller, and in an alloy it also counts how the atoms share the space.", "Our own script averages the atoms' charges, and gives any maximum of the density on a bond between two like atoms of a non-metal or metalloid to those atoms.", "The values leave out spin–orbit coupling.", "The remaining notes are on the crystal's structure and ground state.", "The magnetic orders were compared without spin–orbit coupling, which is strong on Ru, and can change which is lowest.", "r²SCAN can choose the wrong magnetic order, or give one to a crystal that really has none."], "caution": "The crystal's structure or ground state is in some doubt; see the notes after the results.", "structure": {"cell": {"a": 6.847, "b": 7.559, "c": 14.931, "alpha": 97.63, "beta": 103.19, "gamma": 97.88}, "sites": [["Tl", "2i", 0.0609, 0.3102, 0.3316], ["Tl", "2i", 0.1508, 0.3292, 0.8334], ["Tl", "2i", 0.1713, 0.8307, 0.436], ["Tl", "2i", 0.2075, 0.8786, 0.9463], ["Tl", "2i", 0.3012, 0.4915, 0.0953], ["Tl", "2i", 0.3882, 0.3417, 0.5936], ["Ru", "2i", 0.445, 0.0869, 0.2677], ["F", "2i", 0.0048, 0.2939, 0.9695], ["F", "2i", 0.0177, 0.3686, 0.1948], ["F", "2i", 0.0377, 0.1575, 0.4405], ["F", "2i", 0.1105, 0.4717, 0.6495], ["F", "2i", 0.1586, 0.0391, 0.2729], ["F", "2i", 0.2684, 0.8671, 0.7361], ["F", "2i", 0.2766, 0.4951, 0.4487], ["F", "2i", 0.3532, 0.6023, 0.9467], ["F", "2i", 0.3639, 0.1041, 0.1416], ["F", "2i", 0.4127, 0.34, 0.3023], ["F", "2i", 0.4588, 0.8341, 0.2392], ["F", "2i", 0.4783, 0.9241, 0.6028]], "relaxed_in": "r²SCAN", "starting_structure": "a calculated one from the Alexandria database"}, "values": {"mean_charges_e": {"Tl": 1.04, "Ru": 2.2, "F": -0.7}, "charges_of_unlike_sites_e": {"Tl1": 1.91, "Tl2": 0.84, "Tl3": 0.89, "Tl4": 0.85, "Tl5": 0.87, "Tl6": 0.89, "F1": -0.8, "F2": -0.71, "F3": -0.73, "F4": -0.75, "F5": -0.66, "F6": -0.67, "F7": -0.74, "F8": -0.79, "F9": -0.61, "F10": -0.68, "F11": -0.66, "F12": -0.66}, "mean_basin_volumes_Å3": {"Tl": 28.1, "Ru": 10.8, "F": 15.5}}, "ground_state": {"method": "r²SCAN", "program": "our DFT code", "energy_above_hull_meV_per_atom": 43, "magnetic_order": "ferromagnetic", "kind_of_order_is_decided_in_this_method": false}, "notes_on_the_results": {"notes": ["The remaining notes are on the crystal's structure and ground state.", "The crystal's relaxation began in space group R-3 with 19 atoms in the primitive cell, and didn't keep that symmetry.", "The magnetic order is undecided, since the lowest states are too close to rank with confidence.", "Without a U, the gap in r²SCAN of a compound with moments on an open d shell can be several times too narrow."]}, "run_times": {"this_property": ["Our DFT code, r²SCAN single point with Bader charges (76 atoms, 128 k-points, spin-polarised): 44 min on 32 vCPUs (Intel Xeon)."]}}